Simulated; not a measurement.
{"property": "migration barrier, by several methods", "host": "GaN", "host_structure": "wurtzite", "defect": "interstitial Co", "charge": 1, "unpaired_electrons": 2, "definition": "The highest point of the lowest path that was found on which the guest can travel without end in at least one direction, counted from the defect's lowest form (a form is a relaxed local minimum), at a fixed charge and spin. As for diffusion in equilibrium, the path needn't pass through that form, though a guest that starts there has to get out of it first. The guest may take a host atom's site while that atom stays beside it (within 3.3 Å for the lowest form, unless the path has a lower one, and about 4.7 Å on the way, or 0.3 Å more in the larger cell). It leaves out the energy to form the defect, and any trapping at others. That path is r²SCAN's, for travel within the (0 0 1) plane. A rough first look in r²SCAN tried the charges +3, +2, +1 and 0. This one was taken as the lowest of those over part of the gap. It needn't be the stable one at a given Fermi level.", "in_every_method": "The structures are r²SCAN's, in fixed supercells on the host's r²SCAN lattice, and the other methods' values are at those. A method shares the doubts of those that it builds on. There is no zero-point, thermal or spin–orbit term, and the two functionals have no added dispersion term. The number of unpaired electrons is held. A charged cell has a uniform background, and no correction, which would nearly cancel in a barrier.", "check_against_measurements": "Only the two functionals were set against measurements of anything like this defect. The search can miss a lower form or path, which no later method would mend, and a measured barrier can include trapping or be along a harder direction.", "methods": [{"method": "r²SCAN", "program": "dft", "how": "Plane-wave PAW DFT, on the host's r²SCAN lattice, with the supercell fixed and all atoms free. Forms were relaxed from many starts and joined by climbing-image elastic bands, in r²SCAN at 420 eV, in 96 sites with one mean-value k-point. The search then went on from its low forms and hops in 300 sites with one mean-value k-point. In all it took 59 relaxations and 32 bands in r²SCAN. r²SCAN's barrier is from single points on the deciding structures, at 520 eV with 2×2×2 k-points. Those runs were made earlier, and aren't among the times below.", "known_error": "It missed 10 loosely measured barriers of interstitials, most in nitrides, by 0.43 eV on average (at worst 1.15 too low).", "barrier_eV": 1.07}, {"method": "HSE06", "program": "dft", "how": "r²SCAN's value, plus the change from r²SCAN to HSE06 in self-consistent single points, in 96 sites at 520 eV with one mean-value k-point.", "known_error": "With its own structures it did about as well as r²SCAN on those.", "barrier_eV": 1.24}, {"method": "RPA+ on r²SCAN's orbitals", "program": "dft", "how": "r²SCAN's value, plus the change from r²SCAN to exact exchange with random-phase correlation and a local short-range correction, evaluated once on r²SCAN's orbitals. That is for the whole cell of 96 sites at 500 eV, without the cores' correlation, at the one k-point (½, ½, 0).", "known_error": "It wasn't checked on this sort of defect, and was no nearer than r²SCAN to other guests' measured barriers. Another k-point moved its change by up to 0.24 eV in a test with a small gap, and by 0.03 or less in four others.", "barrier_eV": 1.18, "each_run_with_its_scf": ["40.2 minutes on 32 vCPUs, with 35 GiB", "40.3 minutes on 32 vCPUs, with 35 GiB"]}, {"method": "RPA+ on HSE06's orbitals", "program": "dft", "how": "HSE06's value, plus the change from HSE06 to exact exchange with random-phase correlation and a local short-range correction, evaluated once on HSE06's orbitals. That is for the whole cell of 96 sites at 500 eV, without the cores' correlation, at the one k-point (½, ½, 0).", "known_error": "It wasn't checked on this sort of defect, and was no nearer than r²SCAN to other guests' measured barriers. Other k-points moved its change by up to 0.05 eV in five hops in Si and Ge.", "barrier_eV": 1.26, "each_run_with_its_scf": ["65.0 minutes on 60 vCPUs, with 48 GiB", "68.9 minutes on 60 vCPUs, with 48 GiB"]}, {"method": "CCSD(T) embedded in RPA+", "program": "dft", "how": "The value in RPA+ on HSE06's orbitals, plus the change when coupled cluster with singles, doubles and perturbative triples replaces it for a region around the defect, in the same cell and at the same k-point. It keeps about 8 to 11 virtual natural orbitals for each occupied one, with an MP2 correction for more. The rest of the crystal stays in RPA+.", "known_error": "It wasn't checked on this sort of defect, and was no nearer than r²SCAN to other guests' measured barriers. A larger region or more virtual orbitals moved it by up to 0.03 eV in five simple closed-shell hops.", "why_null": "It wasn't run, since a region of whole shells, with all the nearest neighbours of the atoms that change, would have over about 33 occupied orbitals, the limit that was set for these machines' memory.", "barrier_eV": null}], "structures": {"about": "r²SCAN's places in the smaller cell, in Å, of the atoms near the change, at the minimum and then at the saddle, where like atoms are paired by nearness. The saddle needn't lie beside the minimum, so the arrows needn't show a single hop, and an atom's periodic image may be nearer to the guest than the place that is shown.", "unit_cell_ang": [[3.183, 0.0, 0.0], [-1.591, 2.757, 0.0], [0.0, 0.0, 5.183]], "supercell_ang": [[0.0, 0.0, -10.367], [9.549, -5.513, 0.0], [-9.549, -5.513, 0.0]], "atoms": ["Co 0.00 0.00 0.00 → 1.05 -0.05 0.00", "Ga 1.73 1.00 -1.05 → 1.64 1.17 -1.66", "N 1.61 0.93 1.01 → 1.58 0.93 1.39", "N 3.26 1.88 -1.64 → 3.31 1.95 -1.72", "N -0.01 1.84 -1.58 → -0.10 1.94 -1.74", "N 1.59 -0.92 -1.58 → 1.53 -0.98 -1.64", "N 0.00 -1.87 1.01 → 0.02 -1.86 1.01", "N -1.62 0.93 1.01 → -1.59 0.92 1.00", "Ga 1.64 -0.95 1.69 → 1.68 -1.09 1.89", "Ga -0.01 -2.00 -1.05 → -0.11 -1.95 -1.01", "Ga -1.74 1.00 -1.05 → -1.58 0.92 -0.96", "N -1.60 -0.92 -1.58 → -1.63 -0.92 -1.60", "N 1.60 0.92 -4.17 → 1.59 0.95 -4.10", "Ga 0.00 1.90 1.69 → -0.05 1.88 1.72", "Ga -1.65 -0.95 1.69 → -1.59 -0.93 1.64", "Ga 3.21 1.85 -3.59 → 3.29 1.91 -3.69", "Ga 0.00 1.84 -3.55 → -0.10 1.90 -3.68", "Ga 1.59 -0.92 -3.55 → 1.57 -0.96 -3.61", "Ga 3.18 -1.84 -0.95 → 3.17 -1.84 -0.92", "N 3.20 -1.85 1.00 → 3.22 -1.89 1.04", "Ga 3.20 3.70 -0.95 → 3.20 3.72 -0.95", "Ga 4.81 0.92 -0.95 → 4.77 0.92 -0.95", "Ga 0.00 3.68 -0.95 → -0.03 3.71 -0.96", "Ga 3.20 1.85 1.65 → 3.21 1.85 1.69"]}, "run_times": ["r²SCAN single point, in the DFT code, 2 runs (97 atoms): 19 to 32 s each on 16 vCPUs (AMD EPYC, Intel Xeon).", "HSE06 single point, in the DFT code, 2 runs (97 atoms): 142 to 235 s each on 16 vCPUs (AMD EPYC).", "RPA+ single point on r²SCAN's orbitals, in the DFT code, 2 runs (97 atoms): 2,415 to 2,419 s each on 32 vCPUs (AMD EPYC).", "RPA+ single point on HSE06's orbitals, in the DFT code, 2 runs (97 atoms): 3,904 to 4,136 s each on 60 vCPUs (Intel Xeon)."]}